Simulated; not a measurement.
{"formula": "Ca3Au2Sn3", "space_group": "Cmcm", "property": "optical response and colour of a metal", "method": {"name": "r²SCAN", "program": "dft", "known_error": "In our tests on 21 metals, its reflectance near 633 nm missed the measured one by 4 percentage points in the median, but by 19 to 28 in copper, TiN and AuAl₂, and in an earlier test by 38 in VN."}, "notes": ["The spectrum is that of independent particles, without local fields or spin–orbit coupling. The free electrons' damping isn't calculated, but taken as 0.1 eV. The transitions between bands are smeared by 0.1 eV, and their lifetimes, which would smooth peaks and dips, are left out.", "A reflectance is a flat surface's at normal incidence, and the colour is that of its mirror reflection in daylight. They and ε are means over polarisations. The film is free-standing and has that mean ε, and the sunlight is AM1.5G. The sphere is far smaller than the wavelength, and a value for a range is a mean over photon energy.", "r²SCAN puts the filled d bands of Au too high, so any transitions from them begin too low, in a true metal by some tenths of an eV.", "The lowest plasmon is taken as the first energy at which ε₁ rises through zero with an ε₂ under 2, or under 5 if that zero is sharp. The strongest peak of energy loss can lie far higher. Over 8 eV ε₁ often grazes zero, so the plasmon can be many eV wide, and another zero could have counted. Its energy hasn't been tested against measurement."], "structure": {"cell": {"a": 4.663, "b": 11.174, "c": 15.696}, "sites": [["Ca", "4c", 0, 0.1407, 0.25], ["Ca", "8f", 0, 0.4128, 0.1114], ["Au", "8f", 0, 0.2969, 0.6066], ["Sn", "4c", 0, 0.8483, 0.25], ["Sn", "8f", 0, 0.1212, 0.0355]], "relaxed_in": "r²SCAN", "starting_structure": "a guess, made by putting other elements into a known structure and scaling its cell"}, "values": {"unscreened_plasma_energy_of_free_electrons_eV": 3.42, "least_unscreened_plasma_energy_over_polarisations_eV": 2.8, "polarisation_of_plasmon_and_onset": "along a", "lowest_plasmon_eV": 12.14, "interband_onset_eV": null, "reflectance_percent": {"450 nm": 54, "550 nm": 51, "633 nm": 50, "650 nm": 50}, "permittivity_at_633_nm": {"ε1": 4.9, "ε2": 21}, "interband_ε2": {"0.5 eV": 22, "0.75 eV": 20, "1 eV": 18, "1.25 eV": 16, "1.5 eV": 16, "2 eV": 20, "3 eV": 12, "5 eV": 5.3}, "colour_CIELAB": {"L*": 77, "a*": -1, "b*": -2, "C*": 3}, "sunlight_absorbed_by_an_opaque_piece_percent": 49, "daylight_through_a_10_nm_film_percent": 23, "width_of_hyperbolic_range_eV": 0.0, "absorption_of_a_small_sphere_in_water_um2_per_um3": {"400 to 700 nm": 15, "700 to 1350 nm": 6.3}, "mean_interband_ε2_from_800_to_2500_nm": 18}, "ground_state": {"method": "r²SCAN", "program": "dft", "energy_above_hull_meV_per_atom": 17, "magnetic_order": "none"}, "notes_on_the_results": {"notes": ["The free electrons' plasma energy is 3.42 eV (4.2 along a, 2.8 along b and 3.1 along c). The plasmon is given for light polarised along a, where the crystal conducts best. That polarisation's ε₁ first rises through zero at 1.15 eV, but with an ε₂ of 11 that is too damped to count as a plasmon. The lowest zero that is sharp, or has little loss, is the plasmon at 12.14 eV.", "Up to 8 eV, the mean ε₂ of the transitions between bands has a local peak of 21 at 1.9 eV. For light polarised along a, the ε₂ of the transitions between bands is already over 1 at 0.3 eV, the lowest energy that is looked at, so no onset is given. A clear window, in which it stays under 1 just above the plasmon, is looked for only where the plasmon lies under 5 eV.", "At 633 nm, by axis, ε is 7.0 + 13i along a, 4.4 + 24i along b and 3.3 + 25i along c. Depending on the polarisation, it reflects 41% along a, 54% along b and 56% along c, a contrast of 15 points.", "The absorption of a small sphere of it in water has no strong, clear peak between 0.5 and 5 eV, but rises to 88 μm² per μm³ by 5 eV. The sphere's plasmon needs ε₁ near −3.5 and a small ε₂.", "From 0.50 eV to 1.14 eV, ε₁ is negative for one polarisation and positive for another, and that is the widest of several such stretches. But to count as hyperbolic it has to be larger in size than ε₂ in both, and no such range is 0.05 eV wide. Within that stretch it comes nearest at 0.76 eV, where ε is −16 + 15i along a, 11 + 30i along b and −3.0 + 22i along c."]}, "run_times": {"this_property": ["r²SCAN single point with independent-particle optics (16 atoms, 160 k-points, 40-point k-mesh for the optics, 255 bands, k·p interpolation between the k-points): 76 s on 16 vCPUs (Intel Xeon)."]}}